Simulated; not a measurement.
{"formula": "Ce3CI5", "space_group": "P-1", "property": "a calculation that gave no result", "of": {"calculation": "small strains"}, "method": {"name": "small strains, for the crystal as relaxed in r²SCAN+U (U = 1 eV on Ce)", "program": "The DFT code for the ground state"}, "notes": ["The remaining notes are on the crystal's structure and ground state.", "In our tests on UO₂, CeO₂ and CeF₃, the gap in r²SCAN+U was about 1 to 3 eV too narrow (against the measured gaps in Chen and Kaltsoyannis, J. Phys. Chem. C 126, 11426, 2022; Lukens et al., Chemical Science, 2023; and Itoh et al., Journal of Luminescence, 2009).", "r²SCAN+U can choose the wrong magnetic order, or give one to a crystal that really has none."], "caution": "The crystal's structure or ground state is in some doubt; see the notes after the results.", "structure": {"cell": {"a": 8.004, "b": 9.737, "c": 9.811, "alpha": 107.45, "beta": 97, "gamma": 104.77}, "sites": [["Ce", "2i", 0.0301, 0.2313, 0.424], ["Ce", "2i", 0.1071, 0.5423, 0.2756], ["Ce", "2i", 0.3758, 0.6364, 0.6833], ["C", "2i", 0.0874, 0.5305, 0.5416], ["I", "2i", 0.0891, 0.8744, 0.3164], ["I", "2i", 0.19, 0.2314, 0.1414], ["I", "2i", 0.2575, 0.587, 0.9667], ["I", "2i", 0.3487, 0.9628, 0.7774], ["I", "2i", 0.4558, 0.3075, 0.5925]], "relaxed_in": "r²SCAN+U (U = 1 eV on Ce)", "starting_structure": "a calculated one from the Materials Project"}, "ground_state": {"method": "r²SCAN+U", "program": "dft", "energy_above_hull_meV_per_atom": 0, "magnetic_order": "antiferromagnetic", "kind_of_order_is_decided_in_this_method": false}, "notes_on_the_results": {"notes": ["A strained cell's electrons did not reach self-consistency.", "The remaining notes are on the crystal's structure and ground state.", "One compound that might be among its lowest competing phases, Ce₁₀C₄I₁₅ (structure by analogy, space group P-1, with 29 atoms in its primitive cell), went uncalculated, so the energy above the hull may be too low.", "The magnetic order is undecided, since the lowest states are too close to rank with confidence.", "The gap depends on the order: in r²SCAN+U and on the same k-points, another state, with a net moment of 1.0 μB per formula unit, has a gap that is 0.08 eV narrower."]}, "run_times": {"this_calculation": ["r²SCAN+U relaxation in a fixed cell for the elastic constants, 4 runs (18 atoms, 150 k-points, spin-polarised, 6 steps): 2.3 to 3.1 h each on 16 vCPUs (AMD EPYC), summing to 11 h.", "r²SCAN+U relaxation in a fixed cell for the elastic constants, with its SCF unconverged, 4 runs (18 atoms, 150 k-points, spin-polarised): 48 min to 2.3 h each on 16 vCPUs (AMD EPYC), summing to 6.2 h.", "Together these used 269 vCPU-hours."]}}